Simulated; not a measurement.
{"formula": "KPuO2(AsO4)", "space_group": "P-1", "property": "magnetic ground state among collinear orders", "method": {"name": "r²SCAN", "program": "dft", "known_error": "On compounds of Ce, Yb and the actinides in our tests, it told rightly whether a magnet has a net moment or is an antiferromagnet in 29 of 41, and gave moments to 30 of 43 that have no magnetic order."}, "notes": ["The moments are spins alone, and a site's is that within a sphere whose radius is about 0.4 of its atom's shortest bond.", "A label such as Pu1 counts that element's sites, in the structure's order.", "The values with spin–orbit coupling rest on a further run, with no atom moved and the spins started along c. All the others leave it out. A small change in an actinide's spin doesn't show that the coupling matters little.", "A partly filled 5f shell has several states in r²SCAN, and a calculation can end in one that is up to 0.1 eV per atom above the lowest, with another gap and another ranking of the magnetic orders.", "The moments on plutonium are the spins alone, without the orbital moment, which opposes the spin and is usually as large or larger. The real moments on plutonium, and their order, may be quite different, or they may vanish.", "r²SCAN puts the filled 5f levels of plutonium too high and the empty ones too low, so the real gap may be much wider than r²SCAN's, as it was by 1.5 to 2 eV in our tests of three dioxides.", "With spin–orbit coupling a gap in r²SCAN is usually too narrow, so it needn't be nearer the real one than the gap without."], "caution": "Some of these results are doubtful; see the notes after them.", "structure": {"cell": {"a": 5.701, "b": 5.936, "c": 9.889, "alpha": 94.17, "beta": 97.6, "gamma": 104.02}, "sites": [["K", "2i", 0.1001, 0.4792, 0.7807], ["Pu", "1a", 0, 0, 0], ["Pu", "1h", 0.5, 0.5, 0.5], ["As", "2i", 0.4637, 0.0267, 0.7445], ["O", "2i", 0.1603, 0.297, 0.041], ["O", "2i", 0.1924, 0.4105, 0.423], ["O", "2i", 0.247, 0.8936, 0.1694], ["O", "2i", 0.262, 0.9512, 0.8548], ["O", "2i", 0.4071, 0.2542, 0.666], ["O", "2i", 0.414, 0.7852, 0.6334]], "relaxed_in": "r²SCAN", "starting_structure": "a guess, made by putting other elements into another crystal's structure, and relaxing or resizing it with learned potentials"}, "values": {"magnetic_order": "ferromagnetic", "kind_of_order_is_decided_in_this_method": false, "net_moment_μB_per_formula_unit": 2.0, "magnetisation_T": 0.15, "site_moments_μB": {"Pu1": 1.65, "Pu2": 1.64, "O1": -0.1, "O2": -0.1}, "with_spin_orbit": {"sizes_of_spin_moments_μB": {"Pu": 1.5}, "net_spin_moment_μB_per_formula_unit": 1.85}, "without_it_on_the_same_k_points": {"sizes_of_spin_moments_μB": {"Pu": 1.65}, "net_spin_moment_μB_per_formula_unit": 2.0}, "list_of_orders": [{"order": "spins opposed in all of the Pu1–Pu2 pairs at 5.61 Å, none of the Pu1–Pu1 pairs at 5.70 Å and all at 5.94 Å", "energy_meV_per_magnetic_atom": -0.8}, {"order": "spins opposed in all of the Pu1–Pu2 pairs at 5.61 Å, all of the Pu1–Pu1 pairs at 5.70 Å and all at 5.94 Å", "energy_meV_per_magnetic_atom": -0.8}, {"order": "spins opposed in all of the Pu1–Pu2 pairs at 5.61 Å, all of the Pu1–Pu1 pairs at 5.70 Å and none at 5.94 Å", "energy_meV_per_magnetic_atom": -0.5}, {"order": "parallel spins", "energy_meV_per_magnetic_atom": 0}]}, "ground_state": {"method": "r²SCAN", "program": "dft", "energy_above_hull_meV_per_atom": 0}, "notes_on_the_results": {"notes": ["By their coarse meshes of k-points, the list's energies can be several meV off.", "The lowest orders that were compared lie within 1 meV per magnetic atom of each other, so in this method the crystal would order only below about 10 K, if at all, unless other pairs of spins couple more strongly.", "The magnetic order is undecided, since the lowest states are too close to rank with confidence. One of them has opposed spins and no net moment, and the values are for another.", "No state is clearly lower than this one, of those found from 13 collinear starts. The list's distances and energies, per Pu, are from rougher runs with fewer k-points, on the structure relaxed from parallel spins. With the two compared states relaxed and with the full k-points, the lowest of them lies 0.2 meV per Pu below this state, which is too little to count. The gap depends on the order: in r²SCAN and on the same k-points, another state, with opposed spins and no net moment, has a gap that is 0.11 eV wider. The list leaves out further states, from −0.5 up."]}}